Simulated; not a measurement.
{"formula": "BaLaGa", "space_group": "P4/nmm", "property": "electric field gradients and quadrupole couplings", "method": {"name": "r²SCAN", "program": "dft", "known_error": "In our tests on 74 crystals, 83 quadrupole couplings of various elements lay typically 10% from the measured ones, and within 25% four times in five, though small ones can be far off."}, "notes": ["The gradients are for atoms at rest. Vzz is the tensor's principal value of largest size. A coupling is the size of eQVzz/h, for the isotope's tabulated quadrupole moment Q (Stone, IAEA, INDC(NDS)-0833, 2021)."], "caution": "Some of these results are doubtful; see the notes after them.", "values": {"sites": {"Ba": {"Vzz_1e21_V_per_m2": 5.19, "asymmetry": 0.0, "isotope": "137Ba", "quadrupole_coupling_size_MHz": 29.6, "highest_NQR_line_MHz": 14.8}, "La": {"Vzz_1e21_V_per_m2": -4.09, "asymmetry": 0.0, "isotope": "139La", "quadrupole_coupling_size_MHz": 20.4, "highest_NQR_line_MHz": 4.36}, "Ga": {"Vzz_1e21_V_per_m2": 3.31, "asymmetry": 0.0, "Vzz_axis": "along c (towards a neighbouring Ba)", "isotope": "69Ga", "quadrupole_coupling_size_MHz": 13.7, "highest_NQR_line_MHz": 6.84}}}, "structure": {"origin_choice": 2, "cell": {"a": 5.235, "c": 8.053}, "sites": [["Ba", "2c", 0.25, 0.25, 0.3743], ["La", "2a", 0.75, 0.25, 0], ["Ga", "2c", 0.25, 0.25, 0.7823]], "relaxed_in": "r²SCAN", "starting_structure": "a calculated one from the Alexandria database"}, "ground_state": {"method": "r²SCAN", "program": "dft", "energy_above_hull_meV_per_atom": 32, "magnetic_order": "none"}, "notes_on_the_results": {"notes": ["By Löwdin's projections, Ga's p orbital along the axis of Vzz holds 0.77 electrons, and the two across it 0.85 each on average. These counts move charge from anions to cations, so they compare only between sites with like neighbours, and to about 0.03 electron. In our tests an imbalance of under 0.2 electron followed the gradient poorly.", "At Ba and La, a coarser mesh of k-points may change the gradient by up to a quarter, or by 0.04 × 10²¹ V/m² where it is small."]}, "run_times": {"this_property": ["r²SCAN single point with electric field gradients (6 atoms, 1,694 k-points): 9 s on 16 vCPUs (AMD EPYC).", "r²SCAN single point with electric field gradients (6 atoms, 864 k-points): 15 s on 4 vCPUs (AMD EPYC).", "r²SCAN single point (6 atoms, 384 k-points): 24 s on 4 vCPUs (Intel Xeon).", "Together these used 5.0 vCPU-minutes."]}}